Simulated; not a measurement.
{"formula": "V5Cr6Al", "space_group": "Immm", "property": "magnetic ground state among collinear orders", "method": {"name": "r²SCAN", "program": "dft", "known_error": "On metals of V to Ni other than oxides and halides in our tests, it told rightly whether a magnet has a net moment or is an antiferromagnet in 82 of 96, made strong magnets' net moments 14% too large on average, and gave moments to 13 of 22 that have no magnetic order. Its competing phases and elements may have used any of our builds. Put on one zero, their energies agreed within 0.13 meV per atom in nine of ten, but about one magnetic run in fifty ended in another state."}, "notes": ["The moments are spins alone, and a site's is that within a sphere whose radius is about 0.4 of its atom's shortest bond.", "A label such as V1 counts that element's sites, in the structure's order.", "Moments that are too large can reverse the polarisation's sign, as they do in iron.", "r²SCAN puts the magnetic metals Cr, Fe and Co too low in energy beside many of their compounds, so one that has been made can seem unstable, most of all where that element is among its competing phases.", "In our tests r²SCAN made most magnetic metals' net moments too large, a few by over half. A weak moment can be several times too large, and even a large one may not be real."], "caution": "Some of these results are doubtful; see the notes after them.", "values": {"magnetic_order": "ferrimagnetic", "kind_of_order_is_decided_in_this_method": true, "net_moment_μB_per_formula_unit": 6.99, "magnetisation_T": 0.51, "site_moments_μB": {"V1": -1.23, "V2": -1.27, "V3": -1.11, "Cr1": 2.13, "Cr2": 2.12, "Al": -0.04}, "spin_polarisation_at_fermi_level_percent": -63, "list_of_orders": [{"order": "the ground state's order (spins opposed in all of the Cr2–V2 pairs at 2.52 Å, all of the Cr1–V3 pairs at 2.53 Å and none of the Cr1–Cr1 pairs at 2.85 Å)", "energy_meV_per_magnetic_atom": 0}, {"order": "spins opposed in none of the Cr2–V2 pairs at 2.52 Å, all of the Cr1–V3 pairs at 2.53 Å and none of the Cr1–Cr1 pairs at 2.85 Å (0.8 to 1.3 μB on V and 1.6 to 2.0 μB on Cr)", "energy_meV_per_magnetic_atom": 54}, {"order": "spins opposed in all of the Cr2–V2 pairs at 2.52 Å, half of the Cr1–V3 pairs at 2.53 Å and all of the Cr1–Cr1 pairs at 2.85 Å", "energy_meV_per_magnetic_atom": 59}]}, "structure": {"cell": {"a": 4.245, "b": 5.955, "c": 12.539}, "sites": [["V", "2a", 0, 0, 0], ["V", "4i", 0, 0, 0.3356], ["V", "4j", 0.5, 0, 0.1668], ["Cr", "4h", 0, 0.261, 0.5], ["Cr", "8l", 0, 0.2434, 0.1711], ["Al", "2d", 0.5, 0, 0.5]], "relaxed_in": "r²SCAN", "starting_structure": "a calculated one from the Alexandria database"}, "ground_state": {"method": "r²SCAN", "program": "dft", "energy_above_hull_meV_per_atom": 76}, "notes_on_the_results": {"notes": ["By their coarse meshes of k-points, the list's energies can be several meV off.", "The polarisation is averaged over about 0.1 eV, and is negative since it favours the minority spin.", "Spins are opposed in all of the Cr2–V2 pairs at 2.52 Å and in all of the Cr1–V3 pairs at 2.53 Å.", "This is the lowest state found from 82 collinear starts. The list's distances and energies, per V or Cr atom, are from rougher runs with fewer k-points, on the structure relaxed from parallel spins. Some spins of a parallel start turned over by themselves, so there is no relaxed parallel state to compare with. The list leaves out further states, from +64 up."]}}